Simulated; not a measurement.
{"formula": "HfZr9Sn2", "space_group": "P4/mmm", "property": "plasma frequency and Fermi velocity", "method": {"name": "r²SCAN", "program": "The DFT code and BoltzTraP2 26.3.1", "known_error": "In our tests on 28 metals, its plasma frequencies missed the measured ones by 13% in the median and were mostly too high, most of all in the magnets Fe and FeSn, at 1.7 and 2.6 times the measured."}, "notes": ["BoltzTraP2 interpolated the bands from 1265 irreducible k-points. The sums over the Fermi surface are at 300 K, without spin–orbit coupling. The plasma frequency is Drude's, unscreened. All electrons are taken to have one mean free path λ, which isn't calculated. Correlations that make electrons heavier are left out."], "structure": {"cell": {"a": 4.427, "c": 13.867}, "sites": [["Hf", "1a", 0, 0, 0], ["Zr", "1c", 0.5, 0.5, 0], ["Zr", "2e", 0, 0.5, 0.5], ["Zr", "2h", 0.5, 0.5, 0.3375], ["Zr", "4i", 0, 0.5, 0.165], ["Sn", "2g", 0, 0, 0.3343]], "relaxed_in": "r²SCAN", "starting_structure": "a calculated one from the Alexandria database"}, "values": {"plasma_frequency_eV": 2.66, "rms_fermi_velocity_1e5_m_per_s": 2.39, "resistivity_times_mean_free_path_1e-16_ohm_m2": 18.7, "lowest_plasma_frequency_eV": 2.56, "highest_plasma_frequency_eV": 2.84, "resistivity_times_mean_free_path_along_best_axis_1e-16_ohm_m2": 18.6, "resistivity_times_mean_free_path_along_worst_axis_1e-16_ohm_m2": 18.8}, "ground_state": {"method": "r²SCAN", "program": "dft", "energy_above_hull_meV_per_atom": 47, "magnetic_order": "none"}, "notes_on_the_results": {"notes": ["The plasma frequency is 2.56 eV in the ab plane and 2.84 along c, with a root mean square of 2.66. On their own k-mesh, these sums have 1.07 states per eV and atom at the Fermi level.", "The resistivity times λ is 18.8 × 10⁻¹⁶ Ω m² in the ab plane and 18.6 along c, with a harmonic mean of 18.7."]}, "run_times": {"this_property": ["r²SCAN single point with band energies, 9 runs (12 atoms, 243 k-points): from 14 s (bands at 44 k-points) to 56 s (bands at 510 k-points) on 16 vCPUs (Intel Xeon), summing to 5.8 min.", "BoltzTraP2, band interpolation and Boltzmann transport, 5 runs (12 atoms): from 3 s (10 bands, 44 irreducible k-points) to 14 s (11 bands, 1,265 irreducible k-points) on 4 vCPUs (Intel Xeon), summing to 29 s.", "Together these used 94 vCPU-minutes."]}}